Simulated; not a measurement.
{"formula": "CaSc2Ga9", "space_group": "P4/mmm", "property": "Bader charges", "method": {"name": "r²SCAN, with Bader's analysis of the density", "program": "our DFT code", "known_error": "In our tests on over 100 crystals, our DFT code's and VASP's mean charges of an element differed by 0.01 e in the median, and by about 0.3 e at most, in perchlorates, where our DFT code's match a calculation with all the electrons."}, "notes": ["Sites are numbered by element in the order of the structure's list, and are given only where an element's atoms differ by 0.05 e or more.", "A Bader charge is not an oxidation state: in a salt it's usually smaller, and in an alloy it also counts how the atoms share the space.", "Our own script averages the atoms' charges, and gives any maximum of the density on a bond between two like atoms of a non-metal or metalloid to those atoms.", "Electrons between the atoms, as in an electride, count as an atom's unless the density has a maximum there."], "values": {"mean_charges_e": {"Ca": 1.22, "Sc": 1.42, "Ga": -0.45}, "charges_of_unlike_sites_e": {"Ga1": -0.41, "Ga2": -0.5, "Ga3": -0.46, "Ga4": -0.43}, "mean_basin_volumes_Å3": {"Ca": 12.4, "Sc": 11.4, "Ga": 19.8}}, "structure": {"cell": {"a": 4.142, "c": 12.459}, "sites": [["Ca", "1a", 0, 0, 0], ["Sc", "2g", 0, 0, 0.3405], ["Ga", "1c", 0.5, 0.5, 0], ["Ga", "2e", 0, 0.5, 0.5], ["Ga", "2h", 0.5, 0.5, 0.3349], ["Ga", "4i", 0, 0.5, 0.1758]], "relaxed_in": "r²SCAN", "starting_structure": "a calculated one from the Alexandria database"}, "ground_state": {"method": "r²SCAN", "program": "our DFT code", "energy_above_hull_meV_per_atom": 71, "magnetic_order": "none"}, "run_times": {"this_property": ["Our DFT code, r²SCAN single point with Bader charges (12 atoms, 432 k-points): 28 s on 4 vCPUs (AMD EPYC)."]}}